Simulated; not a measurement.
{"formula": "Ta2AlC", "space_group": "P6_3/mmc", "property": "relaxed structure and ground state", "method": {"name": "OFR2", "program": "VASP 6.6.1", "in_general": "The crystal is relaxed with density functional theory in VASP, a plane-wave PAW code, using OFR2, a meta-GGA functional that takes the density's Laplacian in place of the orbitals' kinetic energy, with spin. DFT starts from a learned potential's guess (PET-MAD or PET-OMat) where that lies near the starting structure, and from the starting structure too where the guess goes far. A few collinear magnetic orders are tried wherever a moment survives, and the relaxation keeps the starting symmetry unless such an order lowers it. All this is at 0 K, for perfectly ordered crystals, without zero-point energy, spin–orbit coupling, a Hubbard U or long-range dispersion forces. VASP gives the energies, forces and stresses, and our own optimiser moves the atoms and the cell, with the stress corrected for the finite cutoff. In our tests 14 of 17 magnets with up to four atoms gave a result, for 4 to 38 core-hours each, and most larger ones hadn't after three hours on 16 CPUs. Its stress missed its energy's slope by enough to move the volumes of elemental H, Mn and Fe by 4 to 5%, and its forces on Zr were noisy by up to 0.08 eV/Å. Two elements that it doesn't take here converged in it to energies that seem too low by over 0.1 eV per atom, and a compound could do the same.", "caveats": ["In our tests this functional took one or more elements, which it isn't run on, to energies that seem too low by over 0.1 eV per atom. A compound could do the same."]}, "values": {"volume_Å3_per_atom": 14.16, "density_g_per_cm3": 11.75, "formation_energy_eV_per_atom": -0.57, "band_gap_eV": 0.0, "magnetic_order": "none"}, "structure": {"cell": {"a": 3.07, "c": 13.885}, "sites": [["Ta", "4f", "1/3", "2/3", 0.5907], ["Al", "2c", "1/3", "2/3", 0.25], ["C", "2a", 0, 0, 0]], "relaxed_in": "OFR2", "starting_structure": "a calculated one from the Materials Project", "before_relaxation": {"space_group": "P6_3/mmc", "cell": {"a": 3.08, "c": 13.933}, "sites": [["Ta", "4f", "1/3", "2/3", 0.5899], ["Al", "2c", "1/3", "2/3", 0.25], ["C", "2a", 0, 0, 0]]}}, "notes_on_the_results": {"notes": ["Relaxed Ta₂AlC: space group P6_3/mmc, 8 atoms in the primitive cell, 14.16 Å³ per atom, 11.75 g/cm³", "Neighbours: Ta has 3 C at 2.17 Å, 3 Al at 2.83 Å and 9 Ta (6 at 3.07 and 3 at 3.08 Å). Al has 6 Ta at 2.83 Å and 6 Al at 3.07 Å [anticuboctahedron]. C has 6 Ta at 2.17 Å [CTa₆ octahedron].", "Formation energy: −0.570 eV per atom, from bcc Ta (space group Im-3m), fcc Al (space group Fm-3m) and graphite (space group P6_3/mmc).", "Magnetism: no moments. No lower state came from starting with parallel spins.", "Band gap (OFR2): none, so it is a metal. The density of states at the Fermi level, averaged over about 0.1 eV, is 0.33 per eV per atom."]}, "run_times": {"this_calculation": ["VASP, OFR2 single point, 4 runs (8 atoms): from 66 s (300 k-points, light settings) to 3.0 min (507 k-points) on 4 vCPUs, summing to 8.4 min.", "The learned potential PET-OMat, finite-difference Hessian to precondition DFT's relaxation, 2 runs (8 atoms): 8 to 10 s each on 4 vCPUs.", "VASP, OFR2 relaxation, 2 runs (8 atoms, 4 steps): 3.2 min (300 k-points) and 4.2 min (507 k-points) on 16 vCPUs (AMD EPYC).", "VASP, OFR2 single point with band energies (8 atoms, 507 k-points, bands at 114 k-points): 6.8 min on 16 vCPUs (AMD EPYC).", "Together these used 4.4 vCPU-hours."]}}